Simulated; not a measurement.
{"formula": "TlZnPO4", "space_group": "P2_1", "property": "band gap", "method": {"name": "HSE06, without phonons or spin–orbit coupling, but for the values that name the coupling", "program": "dft", "known_error": "In our tests on 56 compounds of Tl, Pb or Bi, HSE06 without spin–orbit coupling missed the measured gap by 0.5 eV on average, and was usually too wide."}, "notes": ["HSE06's band edges were sought on its k-mesh, at points where the ground state's bands lie at or near their edges, and where its own levels pointed to a narrower gap. So a place that symmetry doesn't fix is usually taken from those bands, and is only rough.", "The change that spin–orbit coupling makes to the gap is from HSE06 made self-consistent with it.", "In our tests on 16 gaps under 4 eV, HSE06 with the coupling was 0.2 eV narrower than measured on average, and it can be 1 eV narrower in an ionic crystal.", "Coordinates of k are in the reciprocal axes of the conventional cell."], "values": {"band_gap_eV": 5.09, "gap_type": "indirect", "valence_top_at": "near k = (0.37, 0.38, −0.46)", "conduction_bottom_at": "near k = (0.23, 0, −0.01)", "least_direct_gap_eV": 5.21, "least_direct_gap_at": "zone-boundary point k = (0, 0.5, 0.5)", "band_gap_with_spin_orbit_eV": 4.86, "least_direct_gap_with_spin_orbit_eV": 5.0}, "structure": {"cell": {"a": 8.756, "b": 5.48, "c": 8.774, "beta": 90.91}, "sites": [["Tl", "2a", 0.0022, 0, 0.1888], ["Tl", "2a", 0.4953, 0.5201, 0.6809], ["Zn", "2a", 0.1731, 0.0118, 0.5975], ["Zn", "2a", 0.3286, 0.4863, 0.0742], ["P", "2a", 0.1912, 0.5118, 0.4005], ["P", "2a", 0.3072, 0.9891, 0.9316], ["O", "2a", 0.0321, 0.492, 0.3234], ["O", "2a", 0.2012, 0.3554, 0.5464], ["O", "2a", 0.2191, 0.7803, 0.0105], ["O", "2a", 0.2199, 0.23, 0.9583], ["O", "2a", 0.2264, 0.7809, 0.44], ["O", "2a", 0.3128, 0.4193, 0.2887], ["O", "2a", 0.3206, 0.9357, 0.7601], ["O", "2a", 0.467, 0.0111, 0.0063]], "relaxed_in": "r²SCAN", "starting_structure": "a calculated one from the Materials Project"}, "ground_state": {"method": "r²SCAN", "program": "dft", "energy_above_hull_meV_per_atom": 0, "band_gap_eV": 4.23, "band_gap_with_spin_orbit_eV": 4.0, "magnetic_order": "none"}, "run_times": {"this_property": ["HSE06 single point with band energies, 2 runs (28 atoms): 56 s (12 k-points, bands at 4 k-points) and 1.7 min (18 k-points, bands at 9 k-points) on 16 vCPUs (AMD EPYC).", "HSE06+SOC single point with band energies (28 atoms, 12 k-points, bands at 4 k-points): 5.2 min on 32 vCPUs (AMD EPYC).", "Together these used 3.5 vCPU-hours."]}}